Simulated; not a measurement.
{"formula": "Ca3Zn2Sn7", "space_group": "P2/m", "property": "electric field gradients and quadrupole couplings", "method": {"name": "r²SCAN", "program": "dft", "known_error": "In our tests on 74 crystals, 83 quadrupole couplings of various elements lay typically 10% from the measured ones, and within 25% four times in five, though small ones can be far off."}, "notes": ["The gradients are for atoms at rest. Vzz is the tensor's principal value of largest size. A coupling is the size of eQVzz/h, for the isotope's tabulated quadrupole moment Q (Stone, IAEA, INDC(NDS)-0833, 2021). A site's number counts its element's sites in the structure's order.", "Spin–orbit coupling is left out, which can move the gradients at and beside Sn. In our tests it moved some heavy elements' by next to nothing, and Bi's in Bi₂Se₃ by over half.", "The remaining notes are on the crystal's structure and ground state.", "r²SCAN puts grey tin, the reference for Sn, about 0.1 eV per atom too far below white tin, the metal (against the real difference in Mehl et al., arXiv:2010.07168). So a metal's formation energy can be about 0.1 eV too high for each Sn atom, as our fit to measured intermetallics also finds, with a wide scatter. That changes its energy above the hull only where elemental Sn is a competing phase."], "caution": "Some of these results are doubtful; see the notes after them.", "structure": {"cell": {"a": 4.838, "b": 4.576, "c": 14.489, "beta": 99.35}, "sites": [["Ca", "1a", 0, 0, 0], ["Ca", "2n", 0.3165, 0.5, 0.6317], ["Zn", "2m", 0.1289, 0, 0.2699], ["Sn", "1e", 0.5, 0.5, 0], ["Sn", "2m", 0.2253, 0, 0.4496], ["Sn", "2m", 0.4152, 0, 0.826], ["Sn", "2n", 0.0865, 0.5, 0.1673]], "relaxed_in": "r²SCAN", "starting_structure": "a calculated one from the Alexandria database"}, "values": {"sites": {"Ca1": {"Vzz_1e21_V_per_m2": -0.49, "asymmetry": 0.09, "isotope": "43Ca", "quadrupole_coupling_size_MHz": 0.488, "highest_NQR_line_MHz": 0.104}, "Ca2": {"Vzz_1e21_V_per_m2": -0.35, "asymmetry": 0.4, "isotope": "43Ca", "quadrupole_coupling_size_MHz": 0.348, "highest_NQR_line_MHz": 0.073}, "Zn": {"Vzz_1e21_V_per_m2": -1.49, "asymmetry": 0.98, "isotope": "67Zn", "quadrupole_coupling_size_MHz": 4.4, "highest_NQR_line_MHz": 1.17}, "Sn1": {"Vzz_1e21_V_per_m2": 16.5, "asymmetry": 0.18}, "Sn2": {"Vzz_1e21_V_per_m2": 14.4, "asymmetry": 0.28}, "Sn3": {"Vzz_1e21_V_per_m2": -12.8, "asymmetry": 0.54}, "Sn4": {"Vzz_1e21_V_per_m2": 14.7, "asymmetry": 0.68}}}, "ground_state": {"method": "r²SCAN", "program": "dft", "energy_above_hull_meV_per_atom": 121, "magnetic_order": "none"}, "notes_on_the_results": {"notes": ["At Ca1, Ca2, Sn1, Sn2, Sn3 and Sn4, a coarser mesh of k-points may change the gradient by up to a quarter, or by 0.04 × 10²¹ V/m² where it is small.", "Where the asymmetry is near 1, Vzz's sign and axis say little."]}, "run_times": {"this_property": ["r²SCAN single point with electric field gradients, 2 runs (12 atoms): 8 s (330 k-points) and 30 s (624 k-points) on 16 vCPUs."]}}